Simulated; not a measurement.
{"step": "cyclo[CCH(O)CH2CHCHCH]* → cyclo[CCH(O)CHCHCHCH]* + H*", "face": "Ru(10-11)", "about": "Part of a network of reactions for the thermal atomic layer deposition of Ru on itself. The slab was cut from the crystal at rev-vdW-DF2's lattice (a = 2.711, c = 4.276 Å), and is 6.5 Å thick, with its lowest 50% of atoms held. In rev-vdW-DF2 its surface energy is 10% above that of the lowest face that was tried, (0001). In rev-vdW-DF2's tests of this slab with Cl, CO and an adatom, a finer k-mesh than the energies' moved an energy of adsorption by up to 0.02 eV (1.0%), a wider cell (where the site was the same) by 0.008 eV (0.4%), and more held layers by 0.09 eV (4.8%), where the percentages are of those energies' mean size.", "method": "Plane-wave PAW DFT in our DFT code. rev-vdW-DF2 made the structures and vibrations, from starts that learned potentials proposed, and r²SCAN+rVV10, optB88-vdW and RPBE are single points on those structures. optB88-vdW is close kin to rev-vdW-DF2, so their agreement shows little, and RPBE has no dispersion, so it binds large fragments too weakly. A star marks what is adsorbed. Each fragment is alone in its cell on a clean face, where a film that grows is crowded and rough. Energies are electronic, with no zero-point energy unless they say so. The slab is Ru56, with its lowest 28 atoms held, in a cell of 0.93 nm² by 25 Å, with a dipole correction. Its k-mesh is 2×2 shifted for structures and 3×3 for energies, which are extrapolated from a Gaussian smearing of 0.2 eV. Each energy had a search for lower electronic states. rev-vdW-DF2's also tested for a magnet, and the other methods have spin only where it found one. Wavenumbers are with the slab held still, so by the reduced mass the stretch of a bond to one of its atoms is too low, by up to about half where that atom is much the lighter. Reactants and products are each at their lowest found, and apart, from runs that aren't among those timed here. Atoms count as bonded within 1.22 times the sum of their covalent radii plus 0.1 Å, and hollows of different stacking aren't told apart.", "search": "The learned potential PET-MAD began 18 scans and 40 guesses with the bonds half made, and refined the lowest, which it also tried at 24 other places. Another learned potential climbed from 32 copies of the lowest tops. DFT tried 1 of the lowest paths, and a lower one may exist. Moves between sites and conformers are taken to be faster than the step. One calculator jumped between all these structures, which is the likely cause of any warning on its trajectory's energy.", "known_errors": ["Against 15 barriers of small molecules on Ru, Rh, Ir and NiAl, derived from measurements (three are those of functionals that match molecular beams, one of them RPBE), the mean absolute error was 0.41 eV (46% of the mean size) in rev-vdW-DF2, 0.50 (55%) in r²SCAN+rVV10, 0.35 (39%) in optB88-vdW and 0.16 (18%) in RPBE. On average rev-vdW-DF2 put the 7 from the gas 0.56 eV (77%) too low, the 5 splittings on the surface 0.29 eV (31%) too low and the 3 recombinations 0.28 eV (22%) too high. In rev-vdW-DF2, 29 differences between them of over 0.2 eV (0.87 on average) were 58% off, and 86% had the right sign. So rev-vdW-DF2 missed our pass mark (0.2 eV and 25%, with differences under 50% off and 85% right in sign). RPBE met it. Trends between faces are barely tested. No measured case had a halogen, a precursor or a large ligand, or was on Mo or a silicide.", "A random 162 steps were searched again on PET-MAD alone, about three times as hard and from another seed. In rev-vdW-DF2 its top was over 0.1 eV lower (about 14% of a typical barrier) in 24, and that much higher in 11. Only 10 of the lower ones were converged saddles that lead to the products, and those were at most 0.5 eV lower.", "As a test of the program alone, VASP made r²SCAN+rVV10 single points on the same structures for 1099 steps of smaller fragments without spin. Its barriers differed from our DFT code's by a mean 0.004 eV (0.6% of their mean size), and by at most 0.03."], "outcome": "The top is a saddle that was converged on DFT's forces, with a negative curvature along its mode. DFT relaxations from its two sides gave the structures before and after it. Those could stop at 0.05 eV/Å, so either may be a shelf and no true minimum.", "top_above_the_reactants_eV": {"rev-vdW-DF2": 0.4, "r²SCAN+rVV10": 0.36, "optB88-vdW": 0.49, "RPBE": 0.49, "range": "0.13 eV, 30% of their mean size (0.13 eV without RPBE)"}, "reaction_energy_eV": {"rev-vdW-DF2": -0.48, "r²SCAN+rVV10": -0.58, "optB88-vdW": -0.4, "RPBE": -0.36, "range": "0.22 eV, 48% of their mean size (0.18 eV without RPBE)", "signs": "agree"}, "rates": {"about": "By transition-state theory, at kT/h over the highest in free energy of the top and the two sides, with no tunnelling, diffusion or count of equivalent paths. Where two fragments meet, a constant is per site, and is to be multiplied by both coverages. The adsorbate's atoms vibrate harmonically on a rigid slab, with imaginary modes and those under 50 cm⁻¹ raised to that, which understates the entropy of what is loosely bound.", "°C": [200, 300, 400], "forward": {"rev-vdW-DF2_zero_point_change_to_the_top_eV": -0.13, "rev-vdW-DF2_prefactor_over_the_top_at_300_°C_per_s": "6.4e+12", "log10_rate_constant_per_s": {"rev-vdW-DF2": [9.8, 10.4, 10.8], "r²SCAN+rVV10": [10.4, 10.8, 11.2], "optB88-vdW": [8.9, 9.6, 10.1], "RPBE": [8.9, 9.6, 10.1], "range": [1.5, 1.2, 1.1], "range_without_RPBE": [1.5, 1.2, 1.1]}}, "backward": {"rev-vdW-DF2_zero_point_change_to_the_top_eV": 0.0, "rev-vdW-DF2_prefactor_over_the_top_at_300_°C_per_s": "7.2e+12", "log10_rate_constant_per_s": {"rev-vdW-DF2": [3.4, 5.1, 6.3], "r²SCAN+rVV10": [2.9, 4.6, 5.9], "optB88-vdW": [3.4, 5.1, 6.2], "RPBE": [3.7, 5.4, 6.5], "range": [0.8, 0.8, 0.6], "range_without_RPBE": [0.5, 0.5, 0.4]}}}, "in_rev-vdW-DF2": {"apart": {"cyclo[CCH(O)CH2CHCHCH]*": "O to 2 Ru; C to 2 Ru; C to 1 Ru (×3)", "H*": "H to 3 Ru", "cyclo[CCH(O)CHCHCHCH]*": "O to 2 Ru; C to 2 Ru (×2); C to 1 Ru (×3)"}, "along_the_path": {"before": {"eV_against_the_top_on_the_structures_mesh": 0.0, "parting_C11–H12_Å": 1.24, "bonded": "O to 2 Ru; C to 2 Ru (×2); C to 1 Ru (×3); H to 1 Ru"}, "top": {"eV_against_the_top_on_the_structures_mesh": 0.0, "parting_C11–H12_Å": 1.35, "bonded": "O to 2 Ru; C to 2 Ru (×2); C to 1 Ru (×3); H to 1 Ru"}, "after": {"eV_against_the_top_on_the_structures_mesh": -0.36, "parting_C11–H12_Å": 2.09, "bonded": "O to 2 Ru; C to 2 Ru (×2); C to 1 Ru (×3); H to 3 Ru"}}, "at_the_top": {"bonds_to_the_slab_Å": {"O1–Ru(s)": [2.07, 2.17], "C4–Ru(s)": [2.05, 2.14], "C5–Ru(s)": [2.28, 2.51], "C7–Ru(s)": [2.19], "C9–Ru(s)": [2.32], "C11–Ru(s)": [2.36], "H12–Ru(s)": [1.78]}, "own_bonds_Å": {"O1–C2": 1.44, "C2–C4": 1.52, "C4–C5": 1.45, "C5–C7": 1.46, "C7–C9": 1.45, "C2–C11": 1.56, "C9–C11": 1.47, "C11–H12": 1.35}, "bader_charge_e": -1.08, "bader_charges_e": {"O1": -0.97, "C2": 0.5, "C4": -0.3, "C5": -0.16, "C7": -0.12, "C9": -0.12, "C11": -0.09}, "work_function_eV": {"clean": 5.2, "with_it": 4.28}, "d_band_centre_of_the_bonded_atoms_when_clean_eV": -1.38, "largest_move_of_a_slab_atom_Å": 0.19, "wavenumbers_cm-1": "411i 141 181 205 285 335 377 445 462 479 497 548 567 626 693 740 802 834 852 899 908 927 947 1021 1106 1133 1147 1193 1233 1265 1275 1334 1363 1577 2684 2858 2966 3013 3070", "structure_Å": "O1 0.00 0.00 1.52; C2 0.51 1.17 2.18; H3 0.12 1.15 3.21; C4 0.08 2.44 1.47; C5 0.91 3.62 1.62; H6 0.40 4.62 1.72; C7 2.31 3.56 2.02; H8 2.72 4.39 2.61; C9 2.91 2.25 2.18; H10 3.87 2.21 2.70; C11 2.07 1.05 2.25; H12 2.32 0.10 1.32; H13 2.39 0.35 3.04; Ru(s) 0.91 -0.22 -0.33; Ru(s) -1.67 -0.19 0.15; Ru(s) 0.93 2.54 -0.39; Ru(s) -1.63 2.56 0.17; Ru(s) 0.96 5.27 -0.27; Ru(s) 3.23 3.89 0.06; Ru(s) 3.19 1.14 0.17"}}, "run_times": ["a search for a fragment's poses with the learned potential PET-MAD (69 atoms): 480 s on 16 vCPUs (AMD EPYC).", "a search for a step's saddles with the learned potential PET-MAD (69 atoms): 586 s on 16 vCPUs (Intel Xeon).", "rev-vdW-DF2 search for a saddle and its ends in our DFT code, with the learned potential PET-MAD choosing the steps (69 atoms): 731 s on 16 vCPUs (Intel Xeon).", "rev-vdW-DF2 relaxation of a slab in our DFT code (56 atoms): 27 s on 16 vCPUs (AMD EPYC).", "rev-vdW-DF2 single point on a slab in our DFT code, with a search for lower electronic states, 3 runs (56 to 69 atoms): 19 to 386 s each on 16 vCPUs (AMD EPYC).", "r²SCAN+rVV10 single point on a slab in our DFT code, with a search for lower electronic states, 2 runs (56 to 69 atoms): 107 to 247 s each on 16 vCPUs (AMD EPYC, Intel Xeon).", "optB88-vdW single point on a slab in our DFT code, with a search for lower electronic states, 2 runs (56 to 69 atoms): 68 to 69 s each on 16 vCPUs (AMD EPYC, Intel Xeon).", "RPBE single point on a slab in our DFT code, with a search for lower electronic states, 2 runs (56 to 69 atoms): 29 to 111 s each on 16 vCPUs (AMD EPYC, Intel Xeon).", "searches for saddles and their ends with a learned potential, and not DFT (69 atoms): 16 s on one shared H100.", "rev-vdW-DF2 force constants of an adsorbate by finite differences in our DFT code, 3 runs (69 atoms): 280 to 579 s each on 16 vCPUs (AMD EPYC, Intel Xeon)."]}